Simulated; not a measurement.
{"series": "Binding of C₂H₃N₃, to give Fe(III) with n × 1,2,4-triazole, at a net charge of +3", "what_changes": "the number of ligands, n", "about": "These values are gathered from the members' own records, and the series may have further members that aren't given here. A pair of members is compared in the methods that have both. The methods disagree on it if two put it in opposite orders, each by more than any stated margin, and it's otherwise too close to tell if one is within that margin. Signs are counted likewise. A percentage is null where the mean size is within the margin. Agreement between methods doesn't show that they're right.", "quantities": [{"quantity": "log₁₀ K of binding, with 12 outer waters", "methods_and_checks": ["Single points in def2-TZVPD and SMD water, with any CCSD(T) in a local approximation (DLPNO) and near its basis limit, on B3LYP-D4's structures and vibrations of the lowest forms that a learned potential proposed, at 25 °C. Any CCSD(T) has ωB97M-V's outer waters. All methods share their arrangements, which scatter by about 6 kJ/mol a solute, so small differences between members may be chance. Against 553 binding constants that were measured, or follow from measured constants, ωB97M-V's values with 12 outer waters were 2.5 powers of ten off on average (50% of their mean size), with a mean error of +1.8. The other methods' average misses were: PBE0-D3(BJ) 3.3, r²SCAN-D4 2.9, CCSD(T) 2.5 (on 131). Between like-charged cases that differ only in the ion or the ligand, the 2741 changes were off by 67% of their measured mean size, and 92% of the 1754 of a power of ten or more had the right sign. Within one oxidation state, the 2708 changes were off by 67% of their measured mean size, and 92% of the 1736 of a power of ten or more had the right sign. The check of ωB97M-V, whose marks were 2 powers of ten, 50% and 85%, was missed."], "members": [{"member": "n = 1", "note": "[Fe(H₂O)₆]³⁺ + C₂H₃N₃ ⇌ [Fe(C₂H₃N₃)(H₂O)₅]³⁺ + H₂O.", "ωB97M-V": -0.1, "PBE0-D3(BJ)": 0.4, "r²SCAN-D4": 0.0}, {"member": "n = 2", "note": "[Fe(C₂H₃N₃)(H₂O)₅]³⁺ + C₂H₃N₃ ⇌ [Fe(C₂H₃N₃)₂(H₂O)₄]³⁺ + H₂O.", "ωB97M-V": -0.4, "PBE0-D3(BJ)": -0.2, "r²SCAN-D4": -0.6}], "agreement": {"margin": 0.5, "all methods": {"on_each_member's_sign": {"agree": 0, "disagree": 0, "too_close_to_tell": 2}, "on_each_pair's_order": {"agree": 0, "disagree": 0, "too_close_to_tell": 1}}, "PBE0-D3(BJ) against ωB97M-V": {"on_each_member's_sign": {"agree": 0, "disagree": 0, "too_close_to_tell": 2}, "on_each_pair's_order": {"agree": 0, "disagree": 0, "too_close_to_tell": 1}, "mean_difference": 0.35, "mean_absolute_difference_as_percent_of_the_mean_size": null, "mean_absolute_difference_in_changes_between_members_as_percent_of_their_mean_size": null}, "r²SCAN-D4 against ωB97M-V": {"on_each_member's_sign": {"agree": 0, "disagree": 0, "too_close_to_tell": 2}, "on_each_pair's_order": {"agree": 0, "disagree": 0, "too_close_to_tell": 1}, "mean_difference": -0.05, "mean_absolute_difference_as_percent_of_the_mean_size": null, "mean_absolute_difference_in_changes_between_members_as_percent_of_their_mean_size": null}}}, {"quantity": "log₁₀ K of binding, with no outer waters", "methods_and_checks": ["Single points in def2-TZVPD and SMD water, with any CCSD(T) in a local approximation (DLPNO) and near its basis limit, on B3LYP-D4's structures and vibrations of the lowest forms that a learned potential proposed, at 25 °C. Each species' form was chosen by ωB97M-V, allowing for outer waters, and so needn't be its lowest without them, or in another method. Against 553 binding constants that were measured, or follow from measured constants, ωB97M-V's values with no outer waters were 9.3 powers of ten off on average (185% of their mean size), with a mean error of +9.3. The other methods' average misses were: PBE0-D3(BJ) 10.0, r²SCAN-D4 10.1, LC-ωPBE-D3(BJ) 10.4, CCSD(T) 9.1 (on 188). Between like-charged cases that differ only in the ion or the ligand, the 2741 changes were off by 121% of their measured mean size, and 93% of the 1754 of a power of ten or more had the right sign. Within one oxidation state, the 2708 changes were off by 120% of their measured mean size, and 93% of the 1736 of a power of ten or more had the right sign. The check of ωB97M-V, whose marks were 2 powers of ten, 50% and 85%, was missed."], "members": [{"member": "n = 1", "note": "[Fe(H₂O)₆]³⁺ + C₂H₃N₃ ⇌ [Fe(C₂H₃N₃)(H₂O)₅]³⁺ + H₂O.", "ωB97M-V": 1.6, "PBE0-D3(BJ)": 2.5, "r²SCAN-D4": 1.8, "LC-ωPBE-D3(BJ)": 2.9}, {"member": "n = 2", "note": "[Fe(C₂H₃N₃)(H₂O)₅]³⁺ + C₂H₃N₃ ⇌ [Fe(C₂H₃N₃)₂(H₂O)₄]³⁺ + H₂O.", "ωB97M-V": 1.1, "PBE0-D3(BJ)": 1.9, "r²SCAN-D4": 1.2, "LC-ωPBE-D3(BJ)": 2.3}], "agreement": {"margin": 0.5, "all methods": {"on_each_member's_sign": {"agree": 2, "disagree": 0}, "on_each_pair's_order": {"agree": 0, "disagree": 0, "too_close_to_tell": 1}}, "PBE0-D3(BJ) against ωB97M-V": {"on_each_member's_sign": {"agree": 2, "disagree": 0}, "on_each_pair's_order": {"agree": 0, "disagree": 0, "too_close_to_tell": 1}, "mean_difference": 0.85, "mean_absolute_difference_as_percent_of_the_mean_size": 63.0, "mean_absolute_difference_in_changes_between_members_as_percent_of_their_mean_size": null}, "r²SCAN-D4 against ωB97M-V": {"on_each_member's_sign": {"agree": 2, "disagree": 0}, "on_each_pair's_order": {"agree": 0, "disagree": 0, "too_close_to_tell": 1}, "mean_difference": 0.15, "mean_absolute_difference_as_percent_of_the_mean_size": 11.1, "mean_absolute_difference_in_changes_between_members_as_percent_of_their_mean_size": null}, "LC-ωPBE-D3(BJ) against ωB97M-V": {"on_each_member's_sign": {"agree": 2, "disagree": 0}, "on_each_pair's_order": {"agree": 0, "disagree": 0, "too_close_to_tell": 1}, "mean_difference": 1.25, "mean_absolute_difference_as_percent_of_the_mean_size": 92.6, "mean_absolute_difference_in_changes_between_members_as_percent_of_their_mean_size": null}}}, {"quantity": "the product's shortest bond from the centre to that ligand, in Å", "methods_and_checks": ["B3LYP-D4 in C-PCM water, with no outer waters. Each species' form was chosen by ωB97M-V, allowing for outer waters, and so needn't be its lowest without them, or in another method."], "members": [{"member": "n = 1", "note": "In [Fe(C₂H₃N₃)(H₂O)₅]³⁺.", "B3LYP-D4": 2.064}, {"member": "n = 2", "note": "In [Fe(C₂H₃N₃)₂(H₂O)₄]³⁺.", "B3LYP-D4": 2.089}]}]}